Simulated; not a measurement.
{"formula": "NaHg3F8", "space_group": "Pm-3m", "property": "magnetic ground state among collinear orders", "method": {"name": "r²SCAN", "program": "dft", "known_error": "On oxides and halides that come out as metals without a U in our tests, it told rightly whether a magnet has a net moment or is an antiferromagnet in 25 of 44, and gave moments to 32 of 38 that have no magnetic order. Its competing phases and elements may have used any of our builds. Put on one zero, their energies agreed within 0.13 meV per atom in nine of ten, but about one magnetic run in fifty ended in another state."}, "notes": ["The moments are spins alone, and a site's is that within a sphere whose radius is about 0.4 of its atom's shortest bond.", "The values with spin–orbit coupling rest on a further run, with no atom moved and the spins started along c. All the others leave it out.", "Without a U, r²SCAN can turn an insulating oxide or halide with moments into a metal.", "r²SCAN can give a metal moments that are too large, or that the real one lacks, and can choose the wrong order."], "caution": "Some of these results are doubtful; see the notes after them.", "values": {"magnetic_order": "ferromagnetic", "kind_of_order_is_decided_in_this_method": true, "net_moment_μB_per_formula_unit": 1.0, "magnetisation_T": 0.071, "site_moments_μB": {"Hg": 0.1, "F": 0.09}, "spin_polarisation_at_fermi_level_percent": -100, "whole_band_gap_of_the_insulating_spin_eV": 2.59, "with_spin_orbit": {"net_spin_moment_μB_per_formula_unit": 0.45}, "without_it_on_the_same_k_points": {"net_spin_moment_μB_per_formula_unit": 1.0}, "list_of_orders": [{"order": "parallel spins", "energy_meV_per_magnetic_atom": 0}, {"order": "no moments", "energy_meV_per_magnetic_atom": 16.6}]}, "structure": {"cell": {"a": 5.469}, "sites": [["Na", "1a", 0, 0, 0], ["Hg", "3c", 0, 0.5, 0.5], ["F", "8g", 0.2524, 0.2524, 0.2524]], "relaxed_in": "r²SCAN", "starting_structure": "a calculated one from the Alexandria database"}, "ground_state": {"method": "r²SCAN", "program": "dft", "energy_above_hull_meV_per_atom": 56}, "notes_on_the_results": {"notes": ["By their coarse meshes of k-points, the list's energies can be several meV off.", "The polarisation is averaged over about 0.1 eV, and is negative since it favours the minority spin.", "This is the lowest state found from six collinear starts. The list's distances and energies, per Hg, are from rougher runs with fewer k-points, on the structure relaxed from parallel spins. With the two compared states relaxed and with the full k-points, the best other state lies 16.6 meV per Hg higher.", "The ground state's Fermi level lies less than 0.1 eV below a gap of about 2.3 eV, with 1 hole between them for every 12 atoms. It is a half-metal, with its gap in the majority spin."]}}